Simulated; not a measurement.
{"formula": "Y2MnAgC", "space_group": "P4/mmm", "property": "Bader charges", "method": {"name": "r²SCAN, with Bader's analysis of the density", "program": "our DFT code", "known_error": "In our tests on over 100 crystals, our DFT code's and VASP's mean charges of an element differed by 0.01 e in the median, and by about 0.3 e at most, in perchlorates, where our DFT code's match a calculation with all the electrons."}, "notes": ["A Bader charge is not an oxidation state: in a salt it's usually smaller, and in an alloy it also counts how the atoms share the space.", "Our own script averages the atoms' charges, and gives any maximum of the density on a bond between two like atoms of a non-metal or metalloid to those atoms.", "Electrons between the atoms, as in an electride, count as an atom's unless the density has a maximum there.", "The remaining notes are on the crystal's structure and ground state.", "r²SCAN can give a metal moments that are too large, or that the real one lacks, and can choose the wrong order."], "structure": {"cell": {"a": 4.971, "c": 3.927}, "sites": [["Y", "2e", 0, 0.5, 0.5], ["Mn", "1a", 0, 0, 0], ["Ag", "1c", 0.5, 0.5, 0], ["C", "1b", 0, 0, 0.5]], "relaxed_in": "r²SCAN", "starting_structure": "a calculated one from the Alexandria database"}, "values": {"mean_charges_e": {"Y": 1.69, "Mn": 0.29, "Ag": -1.61, "C": -2.06}, "mean_basin_volumes_Å3": {"Y": 15.9, "Mn": 17.5, "Ag": 31.9, "C": 15.8}}, "ground_state": {"method": "r²SCAN", "program": "our DFT code", "energy_above_hull_meV_per_atom": 0, "magnetic_order": "antiferromagnetic"}, "run_times": {"this_property": ["Our DFT code, r²SCAN single point with Bader charges (10 atoms, 490 k-points, spin-polarised): 14 s on 16 vCPUs (AMD EPYC)."]}}